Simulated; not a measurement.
{"formula": "YSi", "space_group": "Cmcm", "property": "relaxed structure and ground state", "method": {"name": "rVV10", "program": "VASP 6.6.1", "in_general": "The crystal is relaxed with density functional theory in VASP, a plane-wave PAW code, using rVV10, a nonlocal van der Waals functional, with spin. DFT starts from a learned potential's guess (PET-MAD or PET-OMat) where that lies near the starting structure, and from the starting structure too where the guess goes far. A few collinear magnetic orders are tried wherever a moment survives, and the relaxation keeps the starting symmetry unless such an order lowers it. All this is at 0 K, for perfectly ordered crystals, without zero-point energy, spin–orbit coupling or a Hubbard U. VASP gives the energies, forces and stresses, and our own optimiser moves the atoms and the cell, with the stress corrected for the finite cutoff."}, "structure": {"cell": {"a": 4.296, "b": 10.584, "c": 3.852}, "sites": [["Y", "4c", 0, 0.1406, 0.25], ["Si", "4c", 0, 0.4235, 0.25]], "relaxed_in": "rVV10", "starting_structure": "a calculated one from the Materials Project", "before_relaxation": {"space_group": "Cmcm", "cell": {"a": 4.287, "b": 10.568, "c": 3.834}, "sites": [["Y", "4c", 0, 0.1406, 0.25], ["Si", "4c", 0, 0.4245, 0.25]]}}, "values": {"volume_Å3_per_atom": 21.89, "density_g_per_cm3": 4.44, "formation_energy_eV_per_atom": -0.77, "band_gap_eV": 0.0, "magnetic_order": "none"}, "notes_on_the_results": {"notes": ["Relaxed YSi: space group Cmcm, 4 atoms in the primitive cell, 21.89 Å³ per atom, 4.44 g/cm³", "Neighbours: Y has 7 Si (4 at 2.96, 1 at 2.99 and 2 at 3.15 Å) and 6 Y (2 at 3.55 and 4 at 3.70 Å). Si has 2 Si at 2.52 Å (100° apart) and 7 Y (4 at 2.96, 1 at 2.99 and 2 at 3.15 Å).", "Formation energy: −0.770 eV per atom, from hcp Y (space group P6_3/mmc) and Si (space group Fd-3m).", "Magnetism: no moments. No lower state came from starting with parallel spins.", "Band gap (rVV10): none, so it is a metal. The density of states at the Fermi level, averaged over about 0.1 eV, is 0.53 per eV per atom."]}, "run_times": {"this_calculation": ["VASP, rVV10 single point, 3 runs (4 atoms, light settings): from 29 s (256 k-points) to 72 s (256 k-points, spin-polarised) on 16 vCPUs, summing to 2.5 min.", "The learned potential PET-OMat, finite-difference Hessian to precondition DFT's relaxation, 2 runs (4 atoms): 7 to 10 s each on 4 vCPUs (AMD EPYC).", "VASP, rVV10 relaxation, 2 runs (4 atoms): 2.5 min (200 k-points, 5 steps) and 9.9 min (1,200 k-points, 6 steps) on 16 vCPUs.", "VASP, rVV10 single point with band energies (4 atoms, 480 k-points, bands at 219 k-points): 78 s on 16 vCPUs (Intel Xeon).", "Together these used 4.3 vCPU-hours."]}}